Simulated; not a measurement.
{"conductor": "TiAl (L10)", "space_group": "P4/mmm (123)", "shape": "a free-standing (110) film with both faces ending in Al", "atoms_in_the_bare_cut's_repeat": "Al2Ti", "nominal_thickness_nm_at_r²SCAN's_lattice": 0.42, "series": ["The (110) films of TiAl (L10) with both faces ending in Al"], "about": "The ballistic conductance counts the channels that are open along the current, with the atoms at rest. It's the most that this perfect periodic structure could pass, with ideal contacts, and isn't a resistivity: a real line conducts far less once it's longer than a mean free path, and roughness can scatter its surface's states most.", "method": "Plane-wave PAW DFT in VASP, in r²SCAN, PBEsol and RPBE, at 450 eV, with the datasets Al and Ti_pv, about 15 Å of vacuum and no dipole correction. The structure is r²SCAN's, and in PBEsol and RPBE it's scaled evenly to that method's own bulk volume, without being relaxed again. The self-consistent run, which gives the work function, has a Gaussian smearing of 0.06 eV, and k-points that span 60 Å or more. In its fixed potential we took the bands and their slopes at 393 k-points in r²SCAN, on a mesh that is 2 times as fine near the Fermi level. Our own script then continued each level linearly across its cell of that mesh, found the chemical potential at 300 K, and averaged the number of open channels over the electrons' energies. The bulk's values are calculated likewise, along the same direction. The nominal thickness is that of a layer that holds the conductor's atoms at the bulk's mean volume for an atom. The excess energy is at 0 K, over as much of the bulk crystal as its atoms make, with the rest as Al metal. That is a lower bound, as the conductor may form a richer compound before it can stand beside that element. 1 fΩ m² is 10⁻¹⁵ Ω m², and one quantum is 77.5 µS.", "structure_found_by": "It's a flat cut through the crystal. It keeps r²SCAN's bulk lattice along its plane, in the shortest repeat. PBEsol relaxed all its atoms, both as cut and from a shaken start with no symmetry. The shaken one ended no lower, to within 4 meV, so r²SCAN then relaxed the other. Longer repeats and other packings weren't searched, so it needn't be the lowest form, and a real film might reconstruct or break up. r²SCAN's relaxation has 0.1 eV of smearing, and k-points that span 40 Å or more. With those it also tried a start with parallel moments. No moment of 0.1 μB stayed that lowers the cell by 3 meV, so the final runs start with no spin.", "tests": "Our sums gave free electrons' exact conductance within 1% in one, two and three dimensions, but they can miscount at a node or a small gap, usually upwards, unless the mesh there is very fine. Several metals' bulk conductances are within about 1% of those that a second code, our DFT code, gave by another method, and CoSi's and CuAl2's within 3%. A finer mesh moved most tested bulks' by at most about 1%. In seven films, of Cu, Ru, Mo, NiAl, MoP, CoSi and NbAs, a cutoff of 600 eV, 5 Å more vacuum, denser k-points or a finer mesh for the bands moved r²SCAN's conductance by at most 1.1%, its excess energy by 0.4% and its work function by 0.03 eV (0.7%). ", "lab_check": "The conductance hasn't been checked against measurements. The work functions missed our check, on 24 clean faces of ten elements, in films of 1.5 nm or more, against Derry, Kern and Worth's recommended values (as arXiv:1902.07811 quotes them). On average r²SCAN's were 0.28 eV (5.9%) off, PBEsol's 0.20 eV (4.2%) and RPBE's 0.41 eV (8.7%), mostly too low, where our mark was 5%. Their changes between faces were 38 to 43% off, against a mark of 35%, though about 89% had the right sign.", "doubts": ["Its planes and directions are indexed in the four-atom, face-centred cell."], "results": {"r²SCAN": {"ballistic_conductance_along": {"[1-10]": {"in_quanta_of_2e2_over_h_per_nm_of_width": 3.88, "per_area_of_the_cross_section_per_fOhm_m2": 0.713, "the_bulk's_per_fOhm_m2": 0.841, "over_the_bulk's": 0.848, "quanta_with_the_chemical_potential_shifted_by_eV": {"-0.2": 4.95, "-0.1": 4.08, "+0.1": 3.85, "+0.2": 3.77}, "conductivity_over_the_bulk's_if_all_states_had_one_lifetime": 0.996}, "[001]": {"in_quanta_of_2e2_over_h_per_nm_of_width": 2.98, "per_area_of_the_cross_section_per_fOhm_m2": 0.547, "the_bulk's_per_fOhm_m2": 0.711, "over_the_bulk's": 0.769, "quanta_with_the_chemical_potential_shifted_by_eV": {"-0.2": 3.95, "-0.1": 3.13, "+0.1": 3.1, "+0.2": 3.1}, "conductivity_over_the_bulk's_if_all_states_had_one_lifetime": 0.673}}, "density_of_states_at_the_chemical_potential_per_eV_and_atom_of_the_conductor": 0.51, "the_bulk's_density_of_states": 0.778, "work_function_eV": 4.42, "excess_energy_eV_per_atom": 0.636, "excess_energy_per_nominal_surface_J_m2": 1.34}, "PBEsol": {"lengths_scaled_by": 0.9942, "ballistic_conductance_along": {"[1-10]": {"in_quanta_of_2e2_over_h_per_nm_of_width": 4.61, "per_area_of_the_cross_section_per_fOhm_m2": 0.852, "the_bulk's_per_fOhm_m2": 0.887, "over_the_bulk's": 0.96, "quanta_with_the_chemical_potential_shifted_by_eV": {"-0.2": 5.99, "-0.1": 4.86, "+0.1": 4.61, "+0.2": 4.63}, "conductivity_over_the_bulk's_if_all_states_had_one_lifetime": 1.21}, "[001]": {"in_quanta_of_2e2_over_h_per_nm_of_width": 3.63, "per_area_of_the_cross_section_per_fOhm_m2": 0.67, "the_bulk's_per_fOhm_m2": 0.742, "over_the_bulk's": 0.903, "quanta_with_the_chemical_potential_shifted_by_eV": {"-0.2": 4.77, "-0.1": 3.91, "+0.1": 3.63, "+0.2": 3.61}, "conductivity_over_the_bulk's_if_all_states_had_one_lifetime": 0.848}}, "density_of_states_at_the_chemical_potential_per_eV_and_atom_of_the_conductor": 0.616, "the_bulk's_density_of_states": 0.891, "work_function_eV": 4.39, "excess_energy_eV_per_atom": 0.665, "excess_energy_per_nominal_surface_J_m2": 1.42}, "RPBE": {"lengths_scaled_by": 1.0112, "ballistic_conductance_along": {"[1-10]": {"in_quanta_of_2e2_over_h_per_nm_of_width": 4.2, "per_area_of_the_cross_section_per_fOhm_m2": 0.764, "the_bulk's_per_fOhm_m2": 0.842, "over_the_bulk's": 0.907, "quanta_with_the_chemical_potential_shifted_by_eV": {"-0.2": 5.52, "-0.1": 4.42, "+0.1": 4.19, "+0.2": 4.16}, "conductivity_over_the_bulk's_if_all_states_had_one_lifetime": 1.1}, "[001]": {"in_quanta_of_2e2_over_h_per_nm_of_width": 3.29, "per_area_of_the_cross_section_per_fOhm_m2": 0.598, "the_bulk's_per_fOhm_m2": 0.716, "over_the_bulk's": 0.835, "quanta_with_the_chemical_potential_shifted_by_eV": {"-0.2": 4.38, "-0.1": 3.41, "+0.1": 3.35, "+0.2": 3.32}, "conductivity_over_the_bulk's_if_all_states_had_one_lifetime": 0.756}}, "density_of_states_at_the_chemical_potential_per_eV_and_atom_of_the_conductor": 0.615, "the_bulk's_density_of_states": 0.905, "work_function_eV": 4.27, "excess_energy_eV_per_atom": 0.558, "excess_energy_per_nominal_surface_J_m2": 1.15}}, "agreement_on_the_conductance_per_area": {"[1-10]": {"range_across_methods_as_percent_of_their_mean": 18, "it_is": "below the bulk's in every method"}, "[001]": {"range_across_methods_as_percent_of_their_mean": 20, "it_is": "below the bulk's in every method"}}, "inside_the_film": {"about": "In r²SCAN. The shares of the conductance along [1-10] weigh each state by its projections on the atoms' spheres, which favour d orbitals.", "layers": 3, "spacings_of_the_top_layers_in_the_bulk_and_here_A": [[1.406, 1.337], [1.406, 1.337]], "percent_of_the_conductance_by_layer_from_the_top": [["Al", 8.5], ["Ti", 82.9], ["Al", 8.5]]}, "structure_in_r²SCAN": {"repeat_A": [[2.8119, 0.0, 0.0], [0.0, 4.0631, 0.0]], "currents'_directions": {"[1-10]": [1.0, 0.0, 0.0], "[001]": [0.0, -1.0, 0.0]}, "atoms_A": [["Al", 0.0, 0.0, 7.563], ["Ti", 1.406, 2.032, 8.9], ["Al", 0.0, 0.0, 10.237]]}, "run_times": ["r²SCAN relaxation of a bulk crystal, in VASP, 3 runs (1 to 2 atoms): 12 to 28 s each on 16 vCPUs (AMD EPYC).", "r²SCAN bands of a bulk crystal, in VASP (2 atoms): 629 s on 16 vCPUs (Intel Xeon).", "PBEsol relaxation of a bulk crystal, in VASP, 4 runs (1 to 2 atoms): 6 to 22 s each on 16 vCPUs (AMD EPYC).", "PBEsol bands of a bulk crystal, in VASP (2 atoms): 284 s on 16 vCPUs (AMD EPYC).", "RPBE relaxation of a bulk crystal, in VASP, 4 runs (1 to 2 atoms): 6 to 23 s each on 16 vCPUs (AMD EPYC).", "RPBE bands of a bulk crystal, in VASP (2 atoms): 62 s on 16 vCPUs (AMD EPYC).", "PBEsol relaxation of a film, in VASP, 2 runs (3 atoms): 26 to 46 s each on 16 vCPUs (Intel Xeon).", "r²SCAN relaxation of a film, in VASP (3 atoms): 37 s on 16 vCPUs (AMD EPYC).", "r²SCAN single point of a film, in VASP (3 atoms): 96 s on 16 vCPUs (AMD EPYC).", "r²SCAN bands of a film, in VASP (3 atoms): 380 s on 16 vCPUs (AMD EPYC).", "r²SCAN single point of a bulk crystal, in VASP, 2 runs (1 to 2 atoms): 20 to 128 s each on 16 vCPUs (AMD EPYC).", "PBEsol bands of a film, in VASP (3 atoms): 203 s on 16 vCPUs (AMD EPYC).", "PBEsol single point of a bulk crystal, in VASP, 2 runs (1 to 2 atoms): 5 to 34 s each on 16 vCPUs (AMD EPYC).", "RPBE bands of a film, in VASP (3 atoms): 189 s on 16 vCPUs (AMD EPYC).", "RPBE single point of a bulk crystal, in VASP, 2 runs (1 to 2 atoms): 36 to 37 s each on 16 vCPUs (AMD EPYC)."]}